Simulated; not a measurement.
{"material": "amorphous In₈₉Hf₁₁ oxide", "family": "amorphous oxide semiconductors", "design": {"base": "In", "second": "Hf", "second_percent": 11, "third": null, "third_percent": 0, "fourth": null, "fourth_percent": 0}, "nominal_atomic_percent": {"Hf": 4.31, "In": 34.83, "O": 60.86}, "method": "One cell of this glass, which learned potentials quenched from the melt and DFT then relaxed. One cell's values scatter about the glass's. Springs kept the hot anions from pairing. So fast a quench leaves more disorder than a real glass has, and the composition may really crystallise or unmix. VASP then calculated the cells in r²SCAN+rVV10 at one k-point, without spin. A cell counts as relaxed if no force is over 0.15 eV/Å. A learned potential proposes how the ions follow a strain or a field, and directions in which it slides are pinned. That can leave one cell's modulus a fifth too high. The moduli are Voigt's averages, an upper bound. Neighbours are counted within 1.32 times the cation's usual distance to its three nearest anions, and their means are over the cations. The mean bond length averages each kind of bond's median. The formation energy is from the elements' crystals and molecules, whose runs had their own cutoff and k-meshes, with no correction. The electrons' responses are plain r²SCAN's. The spectrum is of independent electrons on a finer mesh, with the empty bands raised by HSE06's shift. Tauc's line is fitted where α is 30,000 to 200,000 per cm, and no gap is given where it ends well below the cells' lowest transitions. The index is at 633 nm, from ε∞ in a finite field, with that spectrum's dispersion.", "check_against_measurements": {"summary": "Against measurements on dense films and bulk glasses of oxides and oxynitrides, this method's mean error, and its root-mean-square error in a change, were: density 1% low and 5% (45 cases); Young's modulus 18% low and 21% (29 cases); index 1% high and 3% (34 cases); dielectric constant κ 3% low and 37% (76 cases); Tauc gap 13% low and 23% (31 cases, and 1 with no value). Over amorphous materials of all sorts, they were 1% high and 2% for 50 bond lengths, and 1% high and 13% for 53 coordination numbers. No formation energy or thermal conductivity was compared.", "properties": {"density": {"bar": "met", "least_change_taken_as_resolved": "12%"}, "Young's modulus": {"bar": "missed, with an error in a change of 21% (23% among films), against a bar of 11% and 64% for predicting no change", "least_change_taken_as_resolved": "26%"}, "refractive index": {"bar": "missed, with an error in a change of 4.1% among films, against a bar of 3.5% and 19% for predicting no change", "least_change_taken_as_resolved": "7%"}, "dielectric constant κ": {"bar": "missed, with an error in a change of 37% (45% among films), against a bar of 15% and 90% for predicting no change", "least_change_taken_as_resolved": "57%"}, "mean bond length": {"bar": "missed, with an error in a change of 2.7% among films, against a bar of 2% and 22% for predicting no change", "least_change_taken_as_resolved": "4%"}, "mean coordination number": {"bar": "missed, with an error in a change of 13% (15% among films), against a bar of 10% and 69% for predicting no change", "least_change_taken_as_resolved": "17%"}}}, "atoms_in_the_cell": {"Hf": 4, "In": 34, "O": 59}, "density_g_per_cm3": 6.976, "youngs_modulus_gpa": 105.057, "mean_coordination": 5.605, "mean_bond_length_angstrom": 2.142, "formation_energy_ev_per_atom": -2.009, "bulk_modulus_gpa": 111.321, "shear_modulus_gpa": 39.121, "failures": [], "structure_from_the_learned_potential": {"cubic_cell_side_angstrom": 10.986, "positions_angstrom": {"Hf": [[0.692, 2.413, 7.199], [6.211, 4.676, 6.013], [3.141, 3.408, 5.317], [10.574, 10.12, 6.648]], "In": [[3.071, 7.979, 10.959], [0.802, 6.105, 1.693], [3.989, 5.293, 2.754], [7.472, 0.519, 1.67], [2.78, 0.283, 5.537], [2.404, 8.585, 7.841], [7.862, 9.987, 4.647], [8.782, 7.014, 5.273], [10.71, 1.056, 3.79], [4.5, 5.181, 10.706], [8.779, 4.208, 3.77], [8.287, 1.923, 6.568], [4.775, 2.213, 1.052], [6.863, 8.55, 10.521], [1.422, 10.861, 0.472], [9.74, 3.197, 0.868], [6.725, 6.87, 2.77], [1.164, 6.02, 5.118], [9.159, 4.759, 8.059], [1.633, 9.183, 3.408], [1.609, 5.275, 8.491], [1.797, 3.036, 10.862], [4.152, 2.653, 8.494], [10.327, 7.917, 9.578], [5.946, 1.762, 4.208], [9.329, 8.865, 1.645], [9.653, 0.458, 9.934], [6.601, 7.356, 7.854], [4.449, 10.625, 10.072], [7.556, 5.491, 0.17], [7.218, 2.443, 9.463], [5.793, 10.465, 7.247], [4.67, 9.609, 2.356], [4.415, 8.027, 5.392]], "O": [[3.456, 3.72, 1.297], [0.946, 10.956, 2.572], [7.171, 3.523, 7.619], [6.372, 8.798, 6.026], [10.62, 7.477, 0.678], [8.349, 1.744, 0.157], [8.111, 10.04, 0.285], [0.344, 8.796, 7.94], [9.131, 8.888, 6.054], [9.096, 10.654, 2.859], [7.288, 5.681, 4.373], [3.755, 9.869, 6.834], [10.692, 6.092, 8.541], [7.419, 3.119, 4.993], [3.134, 4.198, 9.501], [5.009, 8.607, 0.516], [5.351, 0.217, 0.865], [3.024, 1.282, 10.83], [5.684, 9.146, 8.864], [2.625, 9.345, 1.497], [0.148, 1.609, 0.125], [0.487, 4.367, 0.755], [4.789, 7.394, 3.368], [5.484, 3.222, 10.272], [2.652, 9.678, 9.736], [7.9, 5.957, 6.896], [0.852, 7.298, 3.389], [8.293, 7.884, 9.114], [3.914, 1.686, 4.49], [4.584, 3.673, 6.763], [2.439, 7.42, 6.032], [4.868, 4.244, 4.401], [6.742, 0.616, 5.819], [5.35, 0.969, 8.709], [9.804, 2.64, 2.928], [6.457, 2.296, 2.302], [6.298, 10.595, 3.309], [8.276, 8.151, 3.529], [9.891, 3.27, 6.79], [2.322, 4.753, 3.923], [1.691, 4.421, 6.547], [1.24, 1.952, 5.142], [5.241, 6.394, 6.552], [1.02, 10.057, 5.327], [8.229, 0.879, 8.451], [7.765, 7.405, 1.035], [0.781, 3.337, 8.949], [5.74, 5.426, 1.462], [2.658, 6.963, 9.157], [8.718, 4.844, 1.778], [9.477, 0.523, 5.46], [6.082, 6.284, 9.767], [2.877, 6.253, 1.08], [10.737, 9.836, 10.622], [3.538, 9.699, 4.151], [10.962, 0.673, 7.915], [8.617, 4.138, 9.983], [2.742, 1.846, 7.136], [10.138, 5.538, 4.824]]}}, "structure_relaxed_by_dft": {"cubic_cell_side_angstrom": 10.98, "positions_angstrom": {"Hf": [[0.683, 2.419, 7.198], [6.201, 4.669, 6.014], [3.113, 3.402, 5.302], [10.564, 10.108, 6.643]], "In": [[3.074, 7.978, 10.97], [0.805, 6.09, 1.729], [3.998, 5.295, 2.749], [7.479, 0.519, 1.665], [2.796, 0.274, 5.545], [2.411, 8.591, 7.855], [7.85, 9.979, 4.643], [8.758, 7.004, 5.267], [10.7, 1.054, 3.786], [4.501, 5.179, 10.701], [8.762, 4.201, 3.758], [8.273, 1.916, 6.553], [4.767, 2.205, 1.057], [6.861, 8.55, 10.529], [1.426, 10.863, 0.463], [9.734, 3.193, 0.854], [6.731, 6.857, 2.753], [1.153, 6.034, 5.127], [9.155, 4.765, 8.053], [1.637, 9.198, 3.396], [1.614, 5.283, 8.487], [1.796, 3.046, 10.853], [4.144, 2.656, 8.492], [10.321, 7.917, 9.583], [5.93, 1.783, 4.195], [9.341, 8.849, 1.651], [9.65, 0.454, 9.914], [6.593, 7.349, 7.857], [4.443, 10.642, 10.058], [7.55, 5.481, 0.159], [7.205, 2.436, 9.451], [5.812, 10.462, 7.254], [4.683, 9.586, 2.365], [4.416, 8.02, 5.392]], "O": [[3.444, 3.712, 1.305], [0.966, 10.978, 2.562], [7.147, 3.515, 7.604], [6.373, 8.791, 6.032], [10.654, 7.476, 0.688], [8.346, 1.735, 0.14], [8.116, 10.028, 0.294], [0.347, 8.787, 7.935], [9.124, 8.874, 6.048], [9.105, 10.64, 2.859], [7.271, 5.672, 4.37], [3.768, 9.869, 6.852], [10.685, 6.094, 8.552], [7.409, 3.119, 4.985], [3.133, 4.208, 9.495], [5.025, 8.544, 0.556], [5.346, 0.201, 0.864], [3.036, 1.296, 10.79], [5.664, 9.144, 8.875], [2.641, 9.355, 1.499], [0.155, 1.61, 0.113], [0.489, 4.362, 0.777], [4.796, 7.387, 3.371], [5.482, 3.224, 10.28], [2.651, 9.681, 9.739], [7.883, 5.947, 6.893], [0.842, 7.317, 3.403], [8.286, 7.899, 9.101], [3.898, 1.679, 4.475], [4.562, 3.666, 6.746], [2.444, 7.412, 6.052], [4.862, 4.215, 4.382], [6.72, 0.621, 5.806], [5.364, 0.983, 8.701], [9.774, 2.624, 2.913], [6.464, 2.301, 2.285], [6.301, 10.588, 3.302], [8.268, 8.144, 3.521], [9.875, 3.269, 6.785], [2.32, 4.783, 3.922], [1.677, 4.418, 6.544], [1.238, 1.98, 5.141], [5.233, 6.388, 6.544], [1.02, 10.069, 5.316], [8.208, 0.859, 8.431], [7.789, 7.387, 1.02], [0.768, 3.349, 8.95], [5.746, 5.408, 1.46], [2.656, 6.968, 9.17], [8.715, 4.841, 1.768], [9.47, 0.519, 5.462], [6.079, 6.268, 9.749], [2.873, 6.247, 1.089], [10.737, 9.831, 10.609], [3.545, 9.688, 4.157], [10.945, 0.67, 7.914], [8.609, 4.125, 9.971], [2.732, 1.847, 7.137], [10.13, 5.534, 4.811]]}}, "run_times": ["melt and quench on the learned potential PET-MAD-S 1.6 (with VASP's single points, to correct its pressure), 6 runs (97 to 102 atoms): 3,311 to 5,520 s each on 16 vCPUs (AMD EPYC, Intel Xeon).", "r²SCAN+rVV10 relaxation in VASP, 6 runs (97 to 102 atoms): 625 to 3,268 s each on 16 vCPUs (AMD EPYC, Intel Xeon).", "r²SCAN response to a field in VASP, 3 runs (97 to 102 atoms): 2,709 to 3,236 s each on 16 vCPUs (AMD EPYC, Intel Xeon).", "r²SCAN+rVV10 force constants in VASP, 3 runs (97 to 102 atoms): 869 to 1,569 s each on 16 vCPUs (AMD EPYC).", "r²SCAN+rVV10 elastic constants in VASP, 5 runs (97 to 102 atoms): 1,601 to 3,646 s each on 16 vCPUs (AMD EPYC, Intel Xeon).", "HSE06 levels in VASP, 3 runs (97 to 102 atoms): 252 to 778 s each on 16 vCPUs (AMD EPYC).", "r²SCAN optical spectrum in VASP, 3 runs (97 to 102 atoms): 2,220 to 2,858 s each on 16 vCPUs (AMD EPYC)."]}